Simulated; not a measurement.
{"film": "CuAl2", "face": "θ-CuAl₂(101)", "precursor": "Cu(P(CH3)3)Cp", "co_reactants": ["Al(C2H5)3"], "abbreviations": {"CpH": "cyclopentadiene, C5H6", "Cp": "cyclopentadienyl, C5H5"}, "about": "A calculated cycle of thermal atomic layer deposition (ALD), in growth on one face of the film itself, so it says nothing of nucleation on another material. Its values are calculated, and use a measurement only where they say so. The precursor and the process may never have been tried, and volatility wasn't calculated. * marks an adsorbed species, (g) a gas and (s) a solid. Formulas show which atoms are joined, and no multiple bonds.", "caveat": "In rev-vdW-DF2's tests of this slab with Cl, CO and an adatom, a finer k-mesh than the energies' moved an energy of adsorption by up to 0.03 eV (2.5%), a wider cell (where the site was the same) by 0.01 eV (1.1%), and more held layers by 0.11 eV (10.4%), where the percentages are of those energies' mean size. By rev-vdW-DF2's static energies this ending would take up more Al even at the film's Al-poor limit, so a lone fragment here binds to a face that would probably be partly covered. The film is taken to be this form of the crystal, though it may grow in another, or be amorphous.", "series": ["Thermal ALD on θ-CuAl₂(101) with Al(C2H5)3, in which the metal's precursor changes", "Thermal ALD on θ-CuAl₂(101) from Cu(P(CH3)3)Cp, in which the co-reactant changes", "Thermal ALD from Cu(P(CH3)3)Cp and Al(C2H5)3, in which the film or its face changes"], "conditions": "Cu(P(CH3)3)Cp at 10 Pa for 2 s, then Al(C2H5)3 at 100 Pa for 10 s, each followed by 5 s in vacuum. Single Al(C2H5)3 units are in equilibrium with larger molecules, which are taken to land as such units with no barrier.", "method": {"slab": "The slab was cut from the crystal at rev-vdW-DF2's lattice (a = 6.044, c = 4.870 Å), and is 6.3 Å thick, with its lowest 42% of atoms held and Al and Cu outermost. In rev-vdW-DF2 its surface energy is 20% above that of the lowest face that was tried, (001), at chemical potentials midway between those of the film's equilibria with its two neighbouring solids.", "dft": "Plane-wave PAW DFT in our DFT code. Each adsorbed fragment and each step was calculated alone on a slab about 11 to 14 Å wide. Learned potentials proposed poses and paths, and rev-vdW-DF2 gave the structures and the adsorbates' harmonic vibrations. r²SCAN+rVV10, optB88-vdW and RPBE are single points on those. optB88-vdW is close kin to rev-vdW-DF2, so their agreement shows little. RPBE has no dispersion, and can leave a molecule unbound on those structures, which acts as a false barrier to its landing, so its kinetics means little for bulky precursors.", "network": "The steps were listed by rule: the loss of each ligand, the scissions of small fragments, chosen transfers of H and of ligands, and the ways to volatile products. A step outside that list may be faster. A metal complex or silane that any of our cycles doses is taken only in the pose in which it lands, even where a step makes it on the face. Some have a form that is lower by 0.2 to about 2 eV, so such a step can be far too slow. A larger ligand breaks down only by the one or two routes that a rough search with the learned potential PET-MAD found easiest, and takes H in one order. That choice matters: for one Ru precursor, adding other cycles' carbon fragments cut the growth 7 to 600 times, and the precursor's own deposition thousands of times. The co-reactant by itself runs on all this cycle's steps, which depend on the precursor's ligands, so its own deposit, and whether growth counts as self-limited, can differ greatly between cycles on one face.", "rates": "Harmonic transition-state theory, on the adsorbates' own modes less a saddle's lowest, with those under 50 cm⁻¹ raised to that, and ideal gases with their full entropy. There's no tunnelling, and equivalent paths count once. Diffusion and a molecule's landing in its adsorbed state are assumed to have no barrier. An atom joins or leaves a solid, with no barrier, as a bare adatom. On a flat face a lone one usually lies well above the solid, so the last ligand may leave more easily at a real step or island. A metal atom can also do so with one of the face's O, as at a kink, and in a further run with one halogen. Either can give etching, which may or may not be real. Where DFT's layers of a compound film's own elements, or of Al or Zn, gather into islands, atoms also pass straight between those and the solids, which can speed etching as well as growth, though a step's values are a lone adatom's. Other atoms first have to leave theirs.", "simulation": "Our own mean-field rate equations, with 15 sites a nm² and nothing fitted to measurements, ran from the clean face for up to 100 cycles. Residues can go on building up for thousands, so even a growth that isn't marked as still changing may later fall, or stop. By-products never return, one with a metal, Si or B but no C or H leaves no faster than its vapour pressure in that functional allows (where it isn't also a reactant, and the calculated solids and 100 Pa of O2 can make it up; RPBE's is often many powers of ten above the others', and can give false etching), and the face keeps its structure. In a cycle, residues stay on top and block the face, and a solid that their chemical potentials favour is only noted. The precursor was also run by itself, on the steps that all its cycles on this face share, and once more with its metal's carbides, nitrides, oxides and phosphides free to grow and one atomic layer of the film within reach. Any carbon of its own can also become graphite, with no barrier, in a third such run, and in no other. In those three its own O, and its N except on a nitride, are crowded as its other fragments are. No other solid has a surface of its own, so the model can miss the growth of an oxide that ends a real window. The cycles ended sooner only where they repeated exactly, or were very slow to integrate. Any others are marked as still changing if their deposit varied by over 5% plus 0.005 atoms a nm² in the last 30, unless they swing. A swing's mean can depend on the time steps. The metal and each calculated compound of the film's two elements can grow, with no barrier to nucleation or to mixing, though a bare metal atom reaches a compound only through its pure solid, and one atomic layer of the earlier film can react in each cycle, or in the whole of a reactant's run by itself. Many windows rest on that depth. Bare foreign adatoms that are under 1e-20 a site name no solid, unless the face also holds islands of them, or bare carbon chains.", "crowding": "A fragment's binding weakens as in DFT's layers of it, or of one with the same two or more atoms other than H, and steeply beyond the densest, which a small cell can make too sharp for a large ligand. Any other, and NH3, is raised by the layer's spreading pressure times its van der Waals footprint, and if it's volatile by at most its binding. Any attraction in DFT's layers is left out, unless single atoms gather into islands. A gas with a calculated vapour pressure counts as volatile above 1e-4 Pa, a sharp switch that can itself start or stop the growth. Only this cycle's own layers lend their curves, so another cycle on this face may crowd the same fragment differently. A molecule that may lie on top of the layer takes almost no room, so one that evaporates slowly can pile up past a layer. A metal complex's saddle is raised as its reactants are, and any other by the mean of its two sides. There are no hydrogen bonds between unlike species, so NH3 and H2O are hindered too much. In 5678 of our rev-vdW-DF2 calculations of a fragment or a saddle in a layer of another, made after this rule was chosen, the mean rise was 0.52 eV, and 0.80 eV by this rule, whose mean error was 0.50 eV (77% of the rises' mean size). 40% of those layers were of O, CO, Cl or F, and 75% on pure metals. A full layer can jam, since a step's products need their whole size in it, which can give a false lack of growth. Growth can be very sensitive to those sizes: making one residue 7% smaller cut one cycle's a hundredfold, and giving fragments that differ only in H their own sizes, in place of one, moved some onsets by over 200 K, in several functionals alike. The model also assumes that H crowds only H, that bare metal atoms crowd only each other, that a co-reactant's own O, N, halogen, Si, B, Al or Zn species crowd only each other (but for O beside a halide or oxide precursor), and that all the rest crowd each other. In DFT's layers those groups do crowd each other. The assumption stands in for a real layer's defects and for reactions on top of it, so the groups' amounts can add up to more than a real face holds. One further run has a single group. Where a layer was calculated in two cells, and its lone fragment binds more strongly in the wider one than in the narrower, that gain is left out, as is any smaller repulsion."}, "checks_against_measurements": ["This model missed our pass mark against published processes (70% of each outcome right, and temperatures within 50 K, better than guessing their median and 75% in order). So did an earlier version, whose cases guided its changes. It ran at its own doses, on flat faces, and is fitted to no case, but wasn't built blind to any. Growth counted, self-limited or not, at any temperature that the paper tried, unless one foreign solid stayed favoured. The figures are rev-vdW-DF2's. Its new cases are too few for a pass. Of 6 processes that grew the metal, it grew it in 3, but all of those are just old cases with one more dose. In 6 that grew an oxide or a nitride, it grew no metal, but nothing else either. For 7 precursors, its temperatures of decomposition were a mean 219 K from the published ones (42% of the absolute temperature; +162 K with its sign), or 120 K (23%; +40 K) if their carbon can become graphite, against 85 K for guessing their median. Many of the published ones are only upper bounds, and one is disputed. On the old cases, which are no test of the changes, it grew the metal in 19 of the 24 that did (RPBE in 4, and rev-vdW-DF2 in 2 if every adsorbate crowds every other), and wrongly in 3 of the 11 that didn't. It was off by 78 K (16%; +58 K) in 18 lowest reported temperatures of growth, against 47 K for guessing, and by 267 K (50%; +255 K) in 8 of decomposition, or 126 K (24%; +37 K) with graphite, against 86 K. Temperatures outside 50 to 650 °C count as those ends, and without graphite 9 of the 15 precursors didn't decompose below 650 °C. Most of the processes that grew the metal burn the ligands of Ru, Rh or Ir, and none confirms the model's growth from a chloride, or of a silicide or an aluminide.", "The model also missed our pass mark on published processes for Co, Cu, Ni, Pt, W and four nitrides, with no silicide or aluminide among them. They were listed beforehand, but the model was then changed after runs on closely related cycles, and a few weren't calculated. In rev-vdW-DF2 it grew the metal in 13 of 15 that did (7 if every adsorbate crowds every other, and 4 in RPBE), though two of those were only a Cu precursor's own decomposition. The count stayed at 13 until more of nitrogen's steps were added, which made it 14, but that came after these results had been seen, so the gain is no test. It grew the metal in just 2 of 12 more that had been set aside as poorer tests. It grew a conducting nitride in 2 of 10 that did, and only from 450 °C. Of 28 that gave an oxide, another nitride or nothing, it wrongly grew the conductor in 11 (4 with that crowding), and nothing in 14. With O₂ or O₃ as the only co-reactant, all 12 processes of Co, Cu, Ni and W really gave oxides, but it gave the metal in 7. It was off by a mean 122 K (23% of the absolute temperature; +89 K with its sign) in 11 lowest reported temperatures of growth, most of all on the nitrides, against 79 K for guessing their median. In 11 temperatures of decomposition, many only bounds and none on Cu or Ni, it was off by 264 K (51%; +264 K), or 135 K (26%; +84 K) with graphite, against 66 K. Those figures count as 650 °C the 2 that didn't grow below that, and the 7 that didn't decompose (1 with graphite).", "Against the tabulated enthalpies of 26 whole reactions of 12 precursors (halides, carbonyls and RuO₄), for each molecule of precursor, the mean absolute error was 1.57 eV (47% of the mean size) in rev-vdW-DF2, 1.59 (47%) in r²SCAN+rVV10, 1.94 (57%) in optB88-vdW and 1.76 (52%) in RPBE. Every one was too far uphill in every method, so the methods' spread doesn't show this error. VASP repeated three of them in all but RPBE, and was a further 0.05 to 0.36 eV uphill (2% to 13% of the error). In rev-vdW-DF2, 93 differences between them of over 0.3 eV (5.1 on average) were 15% off, and 95% had the right sign. So rev-vdW-DF2 missed our pass mark (0.5 eV and 15%). For 3 that burn two precursors' ligands, the mean absolute error was 5.53 eV (8.9% of the mean size) in rev-vdW-DF2, 4.46 (7.1%) in r²SCAN+rVV10, 5.67 (9.1%) in optB88-vdW and 4.88 (7.8%) in RPBE. So rev-vdW-DF2 missed our pass mark (the same).", "Against 15 barriers of small molecules on Ru, Rh, Ir and NiAl, derived from measurements (three are those of functionals that match molecular beams, one of them RPBE), the mean absolute error was 0.41 eV (46% of the mean size) in rev-vdW-DF2, 0.50 (55%) in r²SCAN+rVV10, 0.35 (39%) in optB88-vdW and 0.16 (18%) in RPBE. On average rev-vdW-DF2 put the 7 from the gas 0.56 eV (77%) too low, the 5 splittings on the surface 0.29 eV (31%) too low and the 3 recombinations 0.28 eV (22%) too high. In rev-vdW-DF2, 29 differences between them of over 0.2 eV (0.87 on average) were 58% off, and 86% had the right sign. So rev-vdW-DF2 missed our pass mark (0.2 eV and 25%, with differences under 50% off and 85% right in sign). RPBE met it. Trends between faces are barely tested. No measured case had a halogen, a precursor or a large ligand, or was on Mo or a silicide.", "Against 9 binding energies of H, O and small molecules on Ru, Rh and Ir, derived from measurements, the mean absolute error was 0.33 eV (29% of the mean size) in rev-vdW-DF2, 0.49 (43%) in r²SCAN+rVV10, 0.33 (29%) in optB88-vdW and 0.29 (25%) in RPBE. In rev-vdW-DF2, all of them were too strong. RPBE's error is mostly that of NH₃ and two alkanes, which it binds too weakly or not at all. In rev-vdW-DF2, 7 differences between them of over 0.2 eV (0.61 on average) were 25% off, and 100% had the right sign. So rev-vdW-DF2 missed our pass mark (0.2 eV and 25%, with differences under 50% off and 85% right in sign). Trends between faces are barely tested. No measured case had a halogen, a precursor or a large ligand, or was on Mo or a compound."], "this_network": {"fragments": 62, "steps": {"with a saddle": 77, "with no saddle on their lowest proposed path": 1, "with an estimated top": 1}, "layers": 13}, "how_steps_are_given": "Each functional's list is the reaction energy and the barrier (electronic, in eV), and log10 of the rate constant per second at 200, 300 and 400 °C. All are for the bare face, and count from reactants that lie apart, so crowding changes them. A rate is the constant times each reactant's coverage, and a landing's is for one site at its dose's pressure. The bonds and the prefactor are rev-vdW-DF2's, and the prefactor goes with the electronic barrier at 300 °C. The lists of fastest steps rank only scissions, chosen transfers and desorption, and not additions or most other reverse steps, which may be faster.", "cycle": {"simulation": "rev-vdW-DF2's at 150 °C", "outcome": "self-limited growth, off the film's composition, with solid C favoured", "its last cycle's balance for each Cu atom, to two figures, without traces but with side reactions, which an endless supply of gas can make huge": "Cu(P(CH3)3)Cp(g) + 0.32 Al(C2H5)3(g) → 0.97 Cu(s) + 0.3 Al(C2H5)2Cp(g) + 0.72 CpH(g) + P(CH3)3(g) + 0.12 C2H4(g) + 0.14 C2H2(g)", "route": "One closed route along that cycle's net flows, for one unit of Cu. Others run beside it, so its net reaction needn't be the balance. It builds more of a large ligand than it takes up, by running that ligand's breakdown backwards. That is unlikely to be real, as the listed steps can make few other large molecules.", "net": {"reaction": "Cu(P(CH3)3)Cp(g) + 5/18 Al(C2H5)3(g) → Cu(s) + 5/18 Al(C2H5)2Cp(g) + 5/6 CpH(g) + P(CH3)3(g)", "electronic energy, and free energy at 200, 300 and 400 °C with each gas at 1 bar, in eV": {"rev-vdW-DF2": [-0.18, -0.72, -0.81, -0.91], "r²SCAN+rVV10": [-0.11, -0.65, -0.84], "optB88-vdW": [-0.21, -0.84, -0.93], "RPBE": [-0.12, -0.66, -0.75, -0.85]}, "by_other_methods": {"about": "Enthalpy at 298 K, partly from measurement. The gases and the solid's free atoms are in each method, in Gaussians, with rev-vdW-DF2's vibrations. The atoms condense by their elements' measured enthalpies of sublimation (CRC Handbook, 2000), and a compound forms from its elements in rev-vdW-DF2. It has no spin–orbit coupling, whose lowering of a heavy atom would put deposition further downhill. No rate or simulation uses it. Against the tabulated enthalpies of 12 reductions of gaseous halides and oxides by H₂, the mean absolute error was 0.46 eV (20% of the mean size) in ωB97M-V, 0.55 (23%) in ωB97M(2) and 0.35 (15%) in CCSD(T). So ωB97M-V missed our pass mark (0.5 eV and 15%). On the 26 reactions by which the slabs' methods were checked, the mean absolute error was 0.72 eV (21% of the mean size) in ωB97M-V, 0.85 (25%) in ωB97M(2) and 0.32 (9.4%) in CCSD(T). On the 3 that burn ligands, the mean absolute error was 1.68 eV (2.7% of the mean size) in ωB97M-V, 1.68 (2.7%) in ωB97M(2) and 0.32 (2.1%) in CCSD(T) (on the 1 that gave a value). No scored case had Rh or Ir.", "enthalpy_at_25_°C_eV": {"CCSD(T)": 0.39, "ωB97M-V": -0.12, "ωB97M(2)": 0.41}}}, "doses": [{"dose": "Cu(P(CH3)3)Cp", "sum": "Cu(P(CH3)3)Cp(g) + 1/18 CHCHC* + 5/18 CH3CH* → Cu(s) + 5/6 CpH(g) + P(CH3)3(g) + 1/6 (Cp)* + 1/9 cyclo[CCCHCHCH]* + 1/18 CHC* + 1/18 C*", "steps": [{"step": "Cu(P(CH3)3)Cp(g) → Cu(P(CH3)3)(Cp)*", "rev-vdW-DF2": [-1.72, 0.0, 3.8, 3.7, 3.7], "r²SCAN+rVV10": [-1.92, 0.0, 3.8, 3.7, 3.7], "optB88-vdW": [-1.87, 0.0, 3.8, 3.7, 3.7], "RPBE": [-0.32, 0.0, 1.7, 1.3, 1.1]}, {"step": "Cu(P(CH3)3)(Cp)* → Cu(P(CH3)3)* + (Cp)*", "rev-vdW-DF2": [-0.94, 0.06, 11.7, 11.8, 11.9], "r²SCAN+rVV10": [-1.16, 0.03, 12.0, 12.1, 12.2], "optB88-vdW": [-0.83, 0.06, 11.7, 11.8, 11.9], "RPBE": [-0.85, 0.1, 11.3, 11.5, 11.6], "bonds_at_the_saddle": "Cu–C 2.54 Å", "log10_prefactor": 12.4}, {"step": "Cu(P(CH3)3)* → Cu* + P(CH3)3*", "rev-vdW-DF2": [0.28, 0.69, 5.2, 6.5, 7.3], "r²SCAN+rVV10": [0.28, 4.6, 6.0, 7.0], "optB88-vdW": [0.3, 0.7, 5.1, 6.4, 7.3], "RPBE": [0.29, 0.77, 4.3, 5.7, 6.7], "bonds_at_the_saddle": "Cu–P 2.63 Å", "log10_prefactor": 12.5}, {"step": "P(CH3)3* → P(CH3)3(g)", "rev-vdW-DF2": [1.22, 1.22, 4.3, 6.4, 7.8], "r²SCAN+rVV10": [1.46, 1.46, 1.7, 4.3, 6.0], "optB88-vdW": [1.22, 1.22, 4.4, 6.4, 7.8], "RPBE": [0.47, 0.47, 12.4, 13.0, 13.1], "log10_prefactor": 17.1}, {"step": "CH3CH* → CH3C* + H*", "times": "5/18", "rev-vdW-DF2": [0.43, 1.15, 1.6, 3.6, 5.0], "r²SCAN+rVV10": [0.35, 1.09, 2.2, 4.0, 5.4], "optB88-vdW": [0.43, 1.19, 1.1, 3.2, 4.6], "RPBE": [0.47, 1.22, 0.8, 2.9, 4.4], "bonds_at_the_saddle": "C–H 1.74 Å", "log10_prefactor": 13.7}, {"step": "CH3C* → CH2C* + H*", "times": "5/18", "rev-vdW-DF2": [0.14, 1.03, 3.0, 4.6, 5.8], "r²SCAN+rVV10": [0.1, 0.91, 4.2, 5.7, 6.7], "optB88-vdW": [0.12, 1.09, 2.3, 4.1, 5.4], "RPBE": [0.22, 1.16, 1.6, 3.5, 4.8], "bonds_at_the_saddle": "C–H 1.53 Å", "log10_prefactor": 13.7}, {"step": "CH2C* → CHC* + H*", "times": "5/18", "rev-vdW-DF2": [0.36, 1.12, 2.8, 4.5, 5.8], "r²SCAN+rVV10": [0.12, 1.19, 1.9, 3.9, 5.2], "optB88-vdW": [0.4, 1.19, 2.0, 3.9, 5.3], "RPBE": [0.59, 1.35, 0.3, 2.5, 4.1], "bonds_at_the_saddle": "C–H 1.78 Å", "log10_prefactor": 14.4}, {"step": "(Cp)* + H* → CpH*", "times": "5/6", "rev-vdW-DF2": [0.37, 0.92, 3.8, 5.4, 6.6], "r²SCAN+rVV10": [0.47, 1.13, 1.6, 3.6, 5.1], "optB88-vdW": [0.37, 0.94, 3.6, 5.3, 6.5], "RPBE": [0.43, 0.79, 5.2, 6.7, 7.7], "bonds_at_the_saddle": "C–H 1.49 Å", "log10_prefactor": 13.6}, {"step": "CpH* → CpH(g)", "times": "5/6", "rev-vdW-DF2": [0.69, 0.69, 11.2, 12.3, 13.1], "r²SCAN+rVV10": [0.94, 0.94, 8.5, 10.1, 11.2], "optB88-vdW": [0.69, 0.69, 11.2, 12.3, 13.1], "RPBE": [-0.35, 0.0, 13.0, 13.1, 13.1], "log10_prefactor": 18.4}, {"step": "CHC* → CH* + C*", "times": "1/18", "rev-vdW-DF2": [0.4, 1.2, 0.8, 3.0, 4.5], "r²SCAN+rVV10": [0.51, 1.3, -0.2, 2.1, 3.7], "optB88-vdW": [0.33, 1.15, 1.4, 3.4, 4.9], "RPBE": [0.42, 1.16, 1.2, 3.3, 4.8], "bonds_at_the_saddle": "C–C 2.33 Å", "log10_prefactor": 13.5}, {"step": "CHC* + CH* → CHCHC*", "times": "1/18", "rev-vdW-DF2": [-0.99, 0.51, 7.3, 8.2, 8.9], "r²SCAN+rVV10": [-0.88, 0.63, 6.0, 7.2, 8.0], "optB88-vdW": [-0.96, 0.56, 6.7, 7.8, 8.5], "RPBE": [-1.13, 0.43, 8.2, 9.0, 9.5], "bonds_at_the_saddle": "C–C 2.14 Å", "log10_prefactor": 12.7}, {"step": "CHCHC* + CHC* → CCHCHCHC*", "times": "1/9", "rev-vdW-DF2": [-0.5, 0.81, 4.7, 6.2, 7.3], "r²SCAN+rVV10": [-0.47, 0.84, 4.4, 6.0, 7.1], "optB88-vdW": [-0.49, 0.76, 5.2, 6.6, 7.6], "RPBE": [-0.52, 0.69, 6.0, 7.3, 8.2], "bonds_at_the_saddle": "C–C 2.45 Å", "log10_prefactor": 13.3}, {"step": "CCHCHCHC* → cyclo[CCCHCHCH]*", "times": "1/9", "rev-vdW-DF2": [-0.78, 0.77, 5.4, 6.9, 7.9], "r²SCAN+rVV10": [0.8, 5.1, 6.7, 7.7], "optB88-vdW": [-0.71, 0.82, 4.8, 6.4, 7.5], "RPBE": [-1.12, 0.33, 10.1, 10.8, 11.3], "bonds_at_the_saddle": "C–C 2.13 Å", "log10_prefactor": 13.7}, {"step": "Cu* → Cu(s)", "reaction_energy_eV": {"rev-vdW-DF2": 0.0, "r²SCAN+rVV10": 0.02, "optB88-vdW": -0.02, "RPBE": 0.13}}]}, {"dose": "Al(C2H5)3", "sum": "5/18 Al(C2H5)3(g) + 1/6 (Cp)* + 1/9 cyclo[CCCHCHCH]* + 1/18 CHC* + 1/18 C* → 5/18 Al(C2H5)2Cp(g) + 1/18 CHCHC* + 5/18 CH3CH*", "steps": [{"step": "Al(C2H5)3(g) → Al(C2H5)3*", "times": "5/18", "rev-vdW-DF2": [-1.17, 0.0, 4.9, 4.8, 4.8], "r²SCAN+rVV10": [-1.39, 0.0, 4.9, 4.8, 4.8], "optB88-vdW": [-1.23, 0.0, 4.9, 4.8, 4.8], "RPBE": [0.08, 0.08, -1.6, -1.2, -0.9]}, {"step": "Al(C2H5)3* → Al(C2H5)2* + C2H5*, with no saddle by assumption", "times": "5/18", "note": "Many starts of Al(C2H5)3* fell apart as they relaxed on the learned potential PET-MAD, so the simulation lets it split and rejoin with no saddle, beside any path that has one. DFT didn't test that.", "reaction_energy_eV": {"rev-vdW-DF2": -0.3, "r²SCAN+rVV10": -0.35, "optB88-vdW": -0.31, "RPBE": -0.51}}, {"step": "C2H5* → CH3CH* + H*", "times": "5/18", "rev-vdW-DF2": [0.55, 1.26, 0.5, 2.6, 4.1], "r²SCAN+rVV10": [0.49, 1.24, 0.8, 2.9, 4.3], "optB88-vdW": [0.59, 1.33, -0.3, 2.0, 3.6], "RPBE": [0.7, 1.42, -1.2, 1.3, 2.9], "bonds_at_the_saddle": "C–H 1.91 Å", "log10_prefactor": 13.7}, {"step": "cyclo[CCCHCHCH]* + H* → cyclo[CCHCHCHCH]*", "times": "1/9", "rev-vdW-DF2": [-0.25, 1.14, 1.7, 3.8, 5.3], "r²SCAN+rVV10": [-0.05, 1.33, -0.3, 2.1, 3.8], "optB88-vdW": [-0.28, 1.13, 3.9, 5.3], "RPBE": [-0.34, 1.04, 2.7, 4.6, 6.0], "bonds_at_the_saddle": "C–H 1.67 Å", "log10_prefactor": 13.8}, {"step": "cyclo[CCHCHCHCH]* + H* → (Cp)*", "times": "1/9", "rev-vdW-DF2": [-0.3, 1.15, 1.5, 3.7, 5.2], "r²SCAN+rVV10": [-0.29, 1.2, 1.0, 3.3, 4.8], "optB88-vdW": [-0.26, 1.24, 0.6, 2.9, 4.6], "RPBE": [-0.31, 1.07, 2.4, 4.4, 5.8], "bonds_at_the_saddle": "C–H 1.80 Å", "log10_prefactor": 13.8}, {"step": "Al(C2H5)2* + (Cp)* → Al(C2H5)2(Cp)*", "times": "5/18", "rev-vdW-DF2": [0.1, 0.45, 7.3, 8.1, 8.7], "r²SCAN+rVV10": [0.15, 0.54, 6.2, 7.2, 8.0], "optB88-vdW": [0.06, 0.43, 7.5, 8.3, 8.8], "RPBE": [0.18, 0.47, 7.1, 7.9, 8.5], "bonds_at_the_saddle": "Al–C 3.15 Å", "log10_prefactor": 12.0}, {"step": "Al(C2H5)2(Cp)* → Al(C2H5)2Cp(g)", "times": "5/18", "rev-vdW-DF2": [1.35, 1.35, 3.9, 6.3, 8.0], "r²SCAN+rVV10": [1.56, 1.56, 1.7, 4.5, 6.4], "optB88-vdW": [1.44, 1.44, 3.0, 5.5, 7.3], "RPBE": [-0.06, 0.0, 13.0, 13.1, 13.1], "log10_prefactor": 18.2}, {"step": "C* + H* → CH*", "times": "1/18", "rev-vdW-DF2": [-0.3, 1.01, 2.8, 4.6, 5.9], "r²SCAN+rVV10": [-0.26, 1.17, 1.1, 3.2, 4.7], "optB88-vdW": [-0.3, 1.01, 2.7, 4.6, 5.9], "RPBE": [-0.29, 1.1, 3.8, 5.2], "bonds_at_the_saddle": "C–H 1.75 Å", "log10_prefactor": 13.5}, {"step": "CHC* + CH* → CHCHC*", "times": "1/18", "values": "as above"}]}]}, "competing_reactions": {"fastest_steps_of_each_reactant_and_ligand": {"Cu(P(CH3)3)(Cp)*": [{"step": "Cu(P(CH3)3)(Cp)* → Cu(P(CH3)3)* + (Cp)*", "values": "as above"}, {"step": "Cu(P(CH3)3)(Cp)* → Cu(Cp)* + P(CH3)3*", "rev-vdW-DF2": [-0.75, 0.57, 7.0, 8.0, 8.7], "r²SCAN+rVV10": [-1.02, 0.66, 6.0, 7.2, 8.0], "optB88-vdW": [-0.61, 0.57, 7.0, 8.0, 8.8], "RPBE": [-0.57, 0.56, 7.0, 8.1, 8.8], "bonds_at_the_saddle": "Cu–P 2.92 Å", "log10_prefactor": 13.0}, {"step": "Cu(P(CH3)3)(Cp)* + H* → Cu(P(CH3)3)* + CpH*", "note": "Its top isn't a converged saddle, but is held where a learned potential's was.", "rev-vdW-DF2": [-0.58, 5.0, 6.4, 7.3], "r²SCAN+rVV10": [-0.69, 0.81, 4.4, 5.8, 6.9], "optB88-vdW": [-0.46, 0.73, 5.1, 6.5, 7.4], "RPBE": [-0.42, 0.69, 5.6, 6.9, 7.8], "log10_prefactor": 12.9}, {"step": "Cu(P(CH3)3)(Cp)* → Cu(P(CH3)3)Cp(g)", "rev-vdW-DF2": [1.72, 1.72, 0.1, 3.1, 5.2], "r²SCAN+rVV10": [1.92, 1.92, -2.0, 1.4, 3.8], "optB88-vdW": [1.87, 1.87, -1.5, 4.1], "RPBE": [0.32, 0.32, 13.0, 13.1, 13.1], "log10_prefactor": 18.3}], "Al(C2H5)3*": [{"step": "Al(C2H5)3* → Al(C2H5)2* + C2H5*", "note": "Its lowest proposed path had no saddle. Any further barrier is the height of a pose on that path over the lowest one.", "rev-vdW-DF2": [-0.3, 0.06, 11.2, 11.3, 11.4], "r²SCAN+rVV10": [-0.35, 0.06, 11.2, 11.4, 11.4], "optB88-vdW": [-0.31, 0.08, 11.0, 11.2, 11.3], "RPBE": [-0.51, 0.05, 11.3, 11.4, 11.5], "log10_prefactor": 11.9}, {"step": "Al(C2H5)3* → Al(C2H5)3(g)", "rev-vdW-DF2": [1.17, 1.17, 6.1, 8.1, 9.5], "r²SCAN+rVV10": [1.39, 1.39, 3.8, 6.2, 7.9], "optB88-vdW": [1.23, 1.23, 5.5, 7.6, 9.0], "RPBE": [-0.08, 0.0, 13.0, 13.1, 13.1], "log10_prefactor": 18.4}], "P(CH3)3*": [{"step": "P(CH3)3* → P(CH3)3(g)", "values": "as above"}, {"step": "P(CH3)3* → P(CH3)2* + CH3*", "rev-vdW-DF2": [-0.06, -6.0, -2.7, -0.4], "r²SCAN+rVV10": [-0.16, 1.9, -7.0, -3.6, -1.1], "optB88-vdW": [-0.1, 1.81, -6.0, -2.7, -0.4], "RPBE": [-0.01, 2.01, -8.1, -4.5, -1.9], "bonds_at_the_saddle": "P–C 2.46 Å", "log10_prefactor": 13.2}], "(Cp)*": [{"step": "(Cp)* → cyclo[CCHCHCHCH]* + H*", "rev-vdW-DF2": [0.3, 1.46, -0.9, 1.5, 3.3], "r²SCAN+rVV10": [0.29, 1.49, -1.3, 1.2, 3.0], "optB88-vdW": [0.26, 1.5, -1.4, 1.2, 3.0], "RPBE": [0.31, 1.38, -0.1, 2.2, 3.8], "bonds_at_the_saddle": "C–H 1.80 Å", "log10_prefactor": 14.4}], "C2H5*": [{"step": "C2H5* → CH3CH* + H*", "values": "as above"}, {"step": "C2H5* → C2H4* + H*", "rev-vdW-DF2": [0.65, 1.35, -0.5, 3.4], "r²SCAN+rVV10": [0.65, 1.48, -1.9, 0.6, 2.4], "optB88-vdW": [0.63, 1.39, -0.9, 1.4, 3.1], "RPBE": [0.85, 1.42, -1.3, 1.2, 2.9], "bonds_at_the_saddle": "C–H 1.70 Å", "log10_prefactor": 13.6}, {"step": "C2H5* → CH2* + CH3*", "rev-vdW-DF2": [0.41, 1.98, -7.0, -3.5, -1.0], "r²SCAN+rVV10": [0.29, 2.06, -7.9, -4.2, -1.6], "optB88-vdW": [0.39, 1.99, -7.1, -3.6, -1.1], "RPBE": [0.54, 2.09, -8.2, -4.4], "bonds_at_the_saddle": "C–C 2.40 Å", "log10_prefactor": 13.9}]}, "the_precursor_alone": {"about": "One dose and purge of the precursor on the clean face at 400 °C, in rev-vdW-DF2's simulation.", "gases_given_off_less_taken_up_per_nm2": {"Cu(P(CH3)3)Cp(g)": -23, "P(CH3)3(g)": 23, "AlCp(g)": 10, "CpH(g)": 8.5, "H2(g)": 0.024}, "left_on_each_nm2": {"Cu*": 6.5, "cyclo[CCCHCHCH]*": 4.2, "C*": 0.089}, "one_of_its_routes": "Cu(P(CH3)3)Cp(g) → Cu(s) + 2/3 CpH(g) + P(CH3)3(g) + 1/3 cyclo[CCCHCHCH]*", "steps": [{"step": "Cu(P(CH3)3)Cp(g) → Cu(P(CH3)3)(Cp)*", "values": "as above"}, {"step": "Cu(P(CH3)3)(Cp)* → Cu(P(CH3)3)* + (Cp)*", "values": "as above"}, {"step": "Cu(P(CH3)3)* → Cu* + P(CH3)3*", "values": "as above"}, {"step": "(Cp)* → cyclo[CCHCHCHCH]* + H*", "times": "1/3", "values": "as above"}, {"step": "cyclo[CCHCHCHCH]* → cyclo[CCCHCHCH]* + H*", "times": "1/3", "rev-vdW-DF2": [0.25, 1.39, 0.0, 2.3, 4.0], "r²SCAN+rVV10": [0.05, 1.38, 0.2, 2.4, 4.0], "optB88-vdW": [0.28, 1.4, -0.1, 2.2, 3.8], "RPBE": [0.34, 1.38, 0.1, 2.4, 4.0], "bonds_at_the_saddle": "C–H 1.67 Å", "log10_prefactor": 14.6}, {"step": "(Cp)* + H* → CpH*", "times": "2/3", "values": "as above"}, {"step": "CpH* → CpH(g)", "times": "2/3", "values": "as above"}, {"step": "P(CH3)3* → P(CH3)3(g)", "values": "as above"}, {"step": "Cu* → Cu(s)", "values": "as above"}]}, "by_thermodynamics": {"about": "Each reactant's most favourable overall reaction by itself or with the film, whatever its rate, among the calculated solids and this network's gases, by rev-vdW-DF2's free energy at 300 °C.", "Cu(P(CH3)3)Cp": {"reaction": "38/3 CuAl2(s) + Cu(P(CH3)3)Cp(g) → 8/3 Al4C3(s) + 41/3 CuAl(s) + AlP(s) + 7 H2(g)", "electronic energy, and free energy at 200, 300 and 400 °C with each gas at 1 bar, in eV": {"rev-vdW-DF2": [-4.44, -8.19, -8.65, -9.12], "r²SCAN+rVV10": [-5.61, -9.37, -9.83, -10.3], "optB88-vdW": [-6.18, -9.93, -10.39, -10.86], "RPBE": [-0.82, -4.57, -5.03, -5.5]}, "agreement": "The functionals agree on the sign at 300 °C, where they differ by up to 5.36 eV, or 63% of its mean size."}, "Al(C2H5)3": {"reaction": "7 CuAl2(s) + Al(C2H5)3(g) → 2 Al4C3(s) + 7 CuAl(s) + 15/2 H2(g)", "electronic energy, and free energy at 200, 300 and 400 °C with each gas at 1 bar, in eV": {"rev-vdW-DF2": [-0.59, -4.89, -5.46, -6.04], "r²SCAN+rVV10": [-1.11, -5.41, -5.98, -6.56], "optB88-vdW": [-1.54, -5.85, -6.41, -7.0], "RPBE": [1.91, -2.39, -2.96, -3.54]}, "agreement": "The functionals agree on the sign at 300 °C, where they differ by up to 3.45 eV, or 66% of its mean size."}}, "decomposition_in_the_gas": {"method": "Single points in Gaussian bases in our DFT code, on PBE0-D3(BJ) structures, for the single steps that a search with the learned potential OrbMol-v2 found likeliest. Saddles have transition-state theory's rates, and bonds that break without one a ceiling, from rejoining at every collision. The rates are for 10 Pa of the vapour in 100 Pa of N2, and are forward ones alone, so less is lost where the products rejoin. Surfaces, chains and routes of several steps aren't counted, and can be far faster. Against 5 measured rates of silanes' and aluminium alkyls' eliminations at high pressure, the rates were off by a mean factor of 18.1 in ωB97M-V, 19.8 in PBE0-D3(BJ) and 86.0 in r²SCAN-D4. As free-energy barriers, in ωB97M-V, 8 differences between them of over 0.2 eV (0.68 on average) were 29% off, and 100% had the right sign. So ωB97M-V missed our pass mark (tenfold, with differences under 50% off and 85% right in sign). No transition metal's rate was checked, nor the slowing at low pressure. These rates aren't in the simulation.", "Cu(P(CH3)3)Cp": {"fastest_at_400_°C": "Cu(P(CH3)3)Cp → CuCp + P(CH3)3", "doubts": ["Some of these results are doubtful; see the notes after them."], "log10 of a ceiling on the calculated channels' forward rate per second at 200, 300 and 400 °C": {"ωB97M-V": [-5.2, -1.2, 1.6], "PBE0-D3(BJ)": [-7.0, -2.7, 0.3], "r²SCAN-D4": [-10.7, -5.7, -2.3], "ωB97M(2)": [-9.4, -4.7, -1.4], "CCSD(T)": [-8.1, -3.6, -0.4]}, "notes_on_the_results": {"doubts": ["ωB97M-V's energy of Cu(P(CH3)3)Cp → CuCp + P(CH3)3 is 26 kJ/mol below CCSD(T)'s 240 (both electronic), so the main value is unsure."]}}, "Al(C2H5)3": {"fastest_at_400_°C": "Al(C2H5)3 → AlH(C2H5)2 + C2H4", "log10 of the calculated channels' forward rate per second at 200, 300 and 400 °C": {"ωB97M-V": [-1.5, 1.0, 2.8], "PBE0-D3(BJ)": [-0.8, 1.6, 3.3], "r²SCAN-D4": [0.5, 2.6, 4.2], "ωB97M(2)": [-2.0, 0.6, 2.4], "CCSD(T)": [0.8, 2.6]}}}}, "simulated_growth": {"about": "Simulated every 25 °C. Growth is the metal's atoms a nm² in the last cycle, and counts from 0.15. It's unlimited, as in chemical vapour deposition, if it's over 30 or if a dose of the precursor by itself still deposits over a quarter as much after 200 to 1,900 s of it, on the shared steps, which lack any traps or routes that this cycle's add. That deposit may then still be changing, by tenfold or more. What one reactant deposits otherwise is named at about that share, and etching is a net loss of the metal. Such rates assume an endless supply of gas. Self-limited growth needn't be saturated, since the cycle may clear the residues that stop a reactant by itself. A window is where growth is self-limited, the metal's share of the deposit is within 9 at.% of the film's, the precursor doesn't go on depositing with its residues, and no foreign solid is named. One is named only if it's favoured at the end of every dose (in unlimited growth, of the precursor's), among the elements and the incomplete set of compounds, nearly all binary, that were calculated. The face also has to hold over one atom a nm² of each of its foreign elements, even if only in whole ligands, so a solid may be favoured within a window too. Of several, the one that gains most for each of its atoms is named, though another may be more stable. Where the cycles swing, and no solid passes that test in all of them, one that passes it in over half of them is named. Wherever growth passed those tests as self-limited, up to five cycles were also run with the precursor's dose 100 times as long, and likewise with that of any co-reactant with Al or Zn. The precursor's part of a deposit is its metal, and that co-reactant's is all the rest. Unless that part was then under 4.5 atoms a nm², or under 7.5 times the usual growth, whole runs followed with the dose 10 and 100 times as long, and one that swings gives its mean. A rise from one length to the next is steep if each usual dose's length adds over 0.15 atoms a nm², and over a quarter of the usual growth. Growth doesn't count as self-limited where that part passes 45 atoms a nm² (80 for the precursor on a metal, with a co-reactant of Si or B, or with one of Al or Zn where the precursor alone deposits under 0.15) with or after a steep rise, even if it then levels off. Where the hundredfold dose gave under 45, but over 13.5 and over 22.5 times the usual growth, a dose 1,000 times as long was run too, which counts only if its own rise is steep. All those runs start from the clean face, which a longer dose can poison sooner, so a rise can be missed. The amounts are given up to 400 °C, and not for the further runs. All four functionals put every checked deposition from a halide, a carbonyl or RuO4 too far uphill, by about half of its enthalpy's mean size, so a lack of growth, or etching, may be false even where they agree.", "doubt": "As the precursor lands, a ligand already lets go of much of its hold on the metal, so its binding includes that, and its first barriers aren't those of the whole molecule. Whether a search finds such a form is partly chance, and can make similar precursors' binding differ by over 2 eV. The precursor's carbon has no sink in the model's main runs, so any that stays shuts the face, and limits the growth by assumption. A lack of deposition by the precursor alone, or a window's upper end, is therefore no sign that it's stable. In the other limit, if its carbon can also become graphite with no barrier, which may be too easy, the precursor alone first goes on depositing at 350 °C in rev-vdW-DF2. Only bare C atoms and chains become graphite, so any other fragments can jam the face, and delay that by over 100 K. In rev-vdW-DF2 at 200 to 400 °C a dose converts or removes nearly all of the main solid in the one layer within reach, so with a deeper reach it might go on. Near or below the simulated amounts of Cu* and C*, DFT's layers rebuild the face or react, so their saturation is unsure, and a real face may go on reacting.", "rev-vdW-DF2": {"outcomes": {"50 to 75 °C": "no growth of CuAl2, with solid C favoured", "100 to 175 °C": "self-limited growth, off the film's composition, with solid C favoured", "200 to 250 °C": "growth, off the film's composition, with solid C favoured; a dose converts or removes nearly all of the main solid within reach, so the amounts may depend on that assumed depth; the co-reactant by itself, from the clean face, goes on depositing its own metal", "275 to 650 °C": "unlimited growth, off the film's composition, with solid C favoured; a dose converts or removes nearly all of the main solid within reach, so the amounts may depend on that assumed depth; the co-reactant by itself, from the clean face, goes on depositing its own metal"}, "°C": [100, 150, 200, 250, 300, 350, 400], "Cu in a cycle": [0.19, 3.5, 9.8, 30, 38, 39, 40], "Al in a cycle": [0, 0.039, 3.2, 40, 480, 3300, 15000], "Cu from the precursor alone, with no sink for its carbon": [0, 0.025, 0, 0, 0, 0, 0], "Cu from the precursor alone, if its residues can form solids, and its carbon graphite, with no barrier": [0, 0.025, 0, 0, 0, 0.17, 8.0], "atoms from Al(C2H5)3 alone, in one dose after a long exposure of the clean face": [0, 0.14, 3.7, 54, 500, 3300, 15000], "atoms a nm² in a cycle with longer doses of Cu(P(CH3)3)Cp": {"125 °C": {"times as long": [1, 10, 100], "Cu": [0.7, 0.11, 0.011]}}, "still_changing_in_the_last_cycle": "75 to 125 °C", "earlier_cycles_that_did_grow_where_the_last_doesn't,_if_ten_or_more": {"75 °C": 57}, "C left in broken ligands by its first dose": [0, 0.53, 9.9, 20, 21, 21, 21], "at_75_°C_where_the_cycles_give_no_growth": {"left_on_each_nm2": {"Cu*": 6.5, "C2H5*": 2.7, "CHC*": 1.1, "C2H2*": 0.94}, "most_limiting_step": "None was confirmed. Making C2H5* → C2H4* + H* ten times faster both ways raises the growth a few cycles later from 0.12 to 0.23, the most of 14 tried that pile up no residue, but that gain fades. Over the last 20 of 200 more cycles the mean growth is 0.074 with that haste, and 0.054 without. No other step was followed so long."}}, "r²SCAN+rVV10": {"outcomes": {"50 to 100 °C": "no growth of CuAl2, with solid C favoured", "125 to 250 °C": "self-limited growth, off the film's composition, with solid C favoured", "275 to 325 °C": "self-limited growth, off the film's composition, with solid C favoured; a dose converts or removes nearly all of the main solid within reach, so the amounts may depend on that assumed depth", "350 to 575 °C": "no growth of CuAl2, with solid C favoured", "600 to 650 °C": "the cycles deposit an excess of the co-reactant's metal, with solid C favoured; the co-reactant by itself, from the clean face, goes on depositing its own metal"}, "°C": [100, 150, 200, 250, 300, 350, 400], "Cu in a cycle": [0.04, 0.99, 0.5, 1.3, 3.9, 0, 0], "Al in a cycle": [0, 0, -0.1, 0.12, 0, 0], "Cu from the precursor alone, with no sink for its carbon": [0, 0.025, 0, 0, 0, 0, 0], "Cu from the precursor alone, if its residues can form solids, and its carbon graphite, with no barrier": [0, 0.025, 0, 0, 0, 0, 0.54], "atoms a nm² in a cycle with longer doses of Cu(P(CH3)3)Cp": {"125 °C, where a longer dose's amounts are still changing": {"times as long": [1, 10, 100], "Cu": [0.23, 0.56, 0.052]}}, "still_changing_in_the_last_cycle": "200 and 475 to 575 °C", "C left in broken ligands by its first dose": [0, 0.21, 6.7, 21, 21, 21, 21], "at_100_°C_where_the_cycles_give_no_growth": {"left_on_each_nm2": {"Cu*": 6.5, "C2H5*": 3.3, "C2H2*": 2.7, "H*": 1.6}, "most_limiting_step": "(Cp)* + H* → CpH*, in the dose and purge of Cu(P(CH3)3)Cp. Its barrier on the bare face is 1.13 eV. Made ten times faster both ways, it raises the growth a few cycles later from 0.04 to 0.12, the most of 15 tried that pile up no residue. Over the last 20 of 200 more cycles the mean growth is 0.059 with that haste, and 0.039 without."}}, "optB88-vdW": {"outcomes": {"50 to 75 °C": "no growth of CuAl2, with solid C favoured", "100 to 200 °C": "self-limited growth, off the film's composition, with solid C favoured", "225 to 250 °C": "growth, off the film's composition, with solid C favoured; a dose converts or removes nearly all of the main solid within reach, so the amounts may depend on that assumed depth; the co-reactant by itself, from the clean face, goes on depositing its own metal", "275 °C": "unlimited growth, with solid C favoured; a dose converts or removes nearly all of the main solid within reach, so the amounts may depend on that assumed depth; the co-reactant by itself, from the clean face, goes on depositing its own metal", "300 to 650 °C": "unlimited growth, off the film's composition, with solid C favoured; a dose converts or removes nearly all of the main solid within reach, so the amounts may depend on that assumed depth; the co-reactant by itself, from the clean face, goes on depositing its own metal"}, "°C": [100, 150, 200, 250, 300, 350, 400], "Cu in a cycle": [0.21, 0.29, 6.6, 20, 38, 40, 40], "Al in a cycle": [0, 0, 0.79, 20, 230, 1600, 7300], "Cu from the precursor alone, with no sink for its carbon": [0, 0.029, 0, 0, 0, 0, 0], "Cu from the precursor alone, if its residues can form solids, and its carbon graphite, with no barrier": [0, 0.029, 0, 0, 0.019, 0.89, 16], "atoms from Al(C2H5)3 alone, in one dose after a long exposure of the clean face": [0, 0.053, 1.5, 27, 260, 1600, 7400], "atoms a nm² in a cycle with longer doses of Cu(P(CH3)3)Cp": {"125 °C, where a longer dose's amounts are still changing": {"times as long": [1, 10, 100], "Cu": [0.27, 0.0099, 0.008]}}, "atoms a nm² in a cycle with longer doses of Al(C2H5)3": {"200 °C": {"times as long": [1, 10, 100], "Cu": [6.6, 13, 31], "Al": [0.79, 10, 130]}}, "still_changing_in_the_last_cycle": "100 to 150 °C", "where_the_layer_swings_from_cycle_to_cycle_so_that_the_last_ones'_mean_is_given": "275 °C", "C left in broken ligands by its first dose": [0, 0.12, 4.8, 18, 21, 21, 21], "at_75_°C_where_the_cycles_give_no_growth": {"left_on_each_nm2": {"Cu*": 6.5, "C2H5*": 6.1, "CH2C*": 0.15, "CHC*": 0.064}, "most_limiting_step": "C2H5* → C2H4* + H*, in the dose and purge of Al(C2H5)3. Its barrier on the bare face is 1.39 eV. Made ten times faster both ways, it raises the growth a few cycles later from 0.025 to 0.071, the most of 11 tried that pile up no residue. Over the last 20 of 200 more cycles the mean growth is 0.072 with that haste, and 0.027 without."}}, "RPBE": {"outcomes": {"50 to 125 °C": "no growth of CuAl2, with solid C favoured", "150 to 250 °C": "self-limited growth, off the film's composition, with solid C favoured", "275 to 300 °C": "self-limited growth, off the film's composition; a dose converts or removes nearly all of the main solid within reach, so the amounts may depend on that assumed depth", "325 to 500 °C": "growth, off the film's composition; a dose converts or removes nearly all of the main solid within reach, so the amounts may depend on that assumed depth; the co-reactant by itself, from the clean face, goes on depositing its own metal", "525 °C": "growth, off the film's composition; the co-reactant by itself, from the clean face, goes on depositing its own metal", "550 °C": "growth; a dose converts or removes nearly all of the main solid within reach, so the amounts may depend on that assumed depth; the co-reactant by itself, from the clean face, goes on depositing its own metal", "575 to 600 °C": "growth; the co-reactant by itself, from the clean face, goes on depositing its own metal", "625 to 650 °C": "growth, off the film's composition; the co-reactant by itself, from the clean face, goes on depositing its own metal"}, "°C": [100, 150, 200, 250, 300, 350, 400], "Cu in a cycle": [0.019, 0.18, 1.2, 4.2, 5.3, 6.0, 6.9], "Al in a cycle": [0, 0, 0.018, 0.54, 1.4, 2.2, 3.2], "Cu from the precursor alone, with no sink for its carbon": [0.0072, 0.022, 0, 0.0054, 0.017, 0.03, 0], "Cu from the precursor alone, if its residues can form solids, and its carbon graphite, with no barrier": [0.0072, 0.022, 0, 0.0054, 0.018, 0.072, 0.45], "atoms from Al(C2H5)3 alone, in one dose after a long exposure of the clean face": [0, 0, 0, 0.1, 0.84, 3.6, 7.7], "atoms a nm² in a cycle with longer doses of Al(C2H5)3": {"300 °C": {"times as long": [1, 10, 100], "Cu": [5.3, 13, 15], "Al": [1.4, 13, 74]}}, "still_changing_in_the_last_cycle": "50 °C", "earlier_cycles_that_did_grow_where_the_last_doesn't,_if_ten_or_more": {"100 °C": 12, "125 °C": 14}, "C left in broken ligands by its first dose": [0.014, 0.86, 3.9, 3.6, 3.1, 2.7], "at_125_°C_where_the_cycles_give_no_growth": {"left_on_each_nm2": {"Cu*": 6.5, "C2H5*": 1.4, "cyclo[CCCHCHCH]*": 0.34, "Cu(cyclo[CCHCHCHCH])*": 0.33}, "most_limiting_step": "Cu(P(CH3)3)(Cp)* → Cu(P(CH3)3)* + (Cp)*, in the dose and purge of Cu(P(CH3)3)Cp. Its barrier on the bare face is 0.10 eV. Made ten times faster both ways, it raises the growth a few cycles later from 0.067 to 0.17, the most of 15 tried that pile up no residue. Over the last 20 of 200 more cycles the mean growth is 0.13 with that haste, and 0.056 without."}}, "rev-vdW-DF2, if every adsorbate crowds every other": {"50 to 125 °C": "no growth of CuAl2, with solid C favoured", "150 to 250 °C": "self-limited growth, off the film's composition, with solid C favoured", "275 °C": "growth, off the film's composition, with solid C favoured; a dose converts or removes nearly all of the main solid within reach, so the amounts may depend on that assumed depth; the deposit rises steeply with a longer dose of Al(C2H5)3, to several layers", "300 to 500 °C": "no growth of CuAl2, with solid C favoured; the co-reactant by itself, from the clean face, goes on depositing its own metal", "525 to 650 °C": "unlimited growth, off the film's composition, with solid C favoured; a dose converts or removes nearly all of the main solid within reach, so the amounts may depend on that assumed depth; the co-reactant by itself, from the clean face, goes on depositing its own metal"}}, "one_simulated_cycle": {"about": "Cycle 100 of rev-vdW-DF2's simulation at 150 °C, on each nm². Only the largest amounts are given.", "doses": [{"dose": "Cu(P(CH3)3)Cp", "gases_given_off_less_taken_up": {"P(CH3)3(g)": 3.5, "Cu(P(CH3)3)Cp(g)": -3.5, "CpH(g)": 2.5, "C2H2(g)": 0.39, "Al(C2H5)2Cp(g)": 0.17, "C2H4(g)": 0.055}, "left_after_its_purge": {"Cu*": 6.5, "C*": 2.0, "cyclo[CCCHCHCH]*": 1.0, "Cu(Cp)*": 0.46, "C2H2*": 0.38, "(Cp)*": 0.35}, "change_in_solids": {"Cu(s)": 3.5, "Cu3Al(s)": -0.11}}, {"dose": "Al(C2H5)3", "gases_given_off_less_taken_up": {"Al(C2H5)3(g)": -1.1, "Al(C2H5)2Cp(g)": 0.89, "C2H4(g)": 0.37, "C2H2(g)": 0.1, "H2(g)": 0.058, "CpH(g)": 0.041, "C2H6(g)": 0.0069}, "left_after_its_purge": {"Cu*": 6.5, "C*": 1.9, "C2H5*": 0.97, "cyclo[CCCHCHCH]*": 0.87, "C2H2*": 0.63, "cyclo[CCHCHCHCH]*": 0.26}, "change_in_solids": {"Cu3Al(s)": 0.14, "Cu(s)": -0.11}}]}, "simulated_window_up_to_400_°C": {"rev-vdW-DF2": "none", "r²SCAN+rVV10": "none", "optB88-vdW": "none", "RPBE": "none", "agreement": "No functional has one.", "rev-vdW-DF2, if every adsorbate crowds every other": "none", "self-limited growth, without the window's other conditions": {"rev-vdW-DF2": "100 to 175 °C", "r²SCAN+rVV10": "125 to 325 °C", "optB88-vdW": "100 to 200 °C", "RPBE": "150 to 300 °C"}}}